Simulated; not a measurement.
{"formula": "Y2Ru5B4", "space_group": "Fmmm", "property": "Mössbauer parameters", "of": {"nucleus": "99Ru"}, "method": {"name": "r²SCAN", "program": "dft", "known_error": "In our tests its isomer shifts missed 11 measured ones by 0.06 mm/s on average, of a range of 1.9."}, "notes": ["The parameters are for atoms at rest. Velocities are for the γ ray of 89.4 keV. The coupling is eQVzz, for the excited level's tabulated quadrupole moment Q of +231 mb (Stone, IAEA, INDC(NDS)-0833, 2021). A site's number counts its element's sites in the structure's order.", "The isomer shift is against Ru metal, from the density at the nucleus by a straight line that is fitted to the measured shifts of 11 sites. Four of those are complex ions, which we calculated in salts of our own choice. We haven't compared this nucleus's calculated couplings with measured ones.", "Where the asymmetry is near 1, the signs and Vzz's axis say little."], "caution": "Some of these results are doubtful; see the notes after them.", "values": {"sites": {"Ru1": {"isomer_shift_mm_per_s": -0.08, "quadrupole_coupling_mm_per_s": 0.64, "Vzz_1e21_V_per_m2": 8.29, "asymmetry": 0.99}, "Ru2": {"isomer_shift_mm_per_s": -0.2, "quadrupole_coupling_mm_per_s": 0.63, "Vzz_1e21_V_per_m2": 8.14, "asymmetry": 0.16, "Vzz_axis": "at 87° to its shortest bond (to B)"}, "Ru3": {"isomer_shift_mm_per_s": -0.02, "quadrupole_coupling_mm_per_s": 1.04, "Vzz_1e21_V_per_m2": 13.4, "asymmetry": 0.63, "Vzz_axis": "along b"}}, "mean_isomer_shift_mm_per_s": -0.1}, "structure": {"cell": {"a": 5.493, "b": 9.487, "c": 11.521}, "sites": [["Y", "8i", 0, 0, 0.3591], ["Ru", "4a", 0, 0, 0], ["Ru", "8e", 0.25, 0.25, 0], ["Ru", "8f", 0.25, 0.25, 0.25], ["B", "16m", 0, 0.1651, 0.1314]], "relaxed_in": "r²SCAN", "starting_structure": "a calculated one from the Alexandria database"}, "ground_state": {"method": "r²SCAN", "program": "dft", "energy_above_hull_meV_per_atom": 24, "magnetic_order": "none"}, "notes_on_the_results": {"notes": ["At Ru1 the asymmetry is so near 1 that the quadrupole coupling and Vzz have no sign.", "By Löwdin's projections, Ru1's d orbitals hold 7.28 electrons, and dxy + dx²−y² − (dxz + dyz)/2 − dz² is +0.38, with z along the axis of Vzz; Ru2's d orbitals hold 7.24 electrons, and dxy + dx²−y² − (dxz + dyz)/2 − dz² is −0.31, with z along the axis of Vzz; Ru3's d orbitals hold 7.33 electrons, and dxy + dx²−y² − (dxz + dyz)/2 − dz² is −0.33, with z along the axis of Vzz. These counts move charge from anions to cations, so they compare only between sites with like neighbours, and to about 0.03 electron. A positive imbalance makes Vzz more positive, but uneven p orbitals, which aren't counted, often outweigh it."]}, "run_times": {"this_property": ["r²SCAN single point with electric field gradients, 2 runs (11 atoms): 8 s (9×9×9 k-mesh) and 17 s (1,372 k-points) on 16 vCPUs (AMD EPYC).", "r²SCAN single point (11 atoms, 9×9×9 k-mesh): 12 s on 16 vCPUs (AMD EPYC).", "Together these used 9.9 vCPU-minutes."]}}